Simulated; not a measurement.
{"formula": "Rb2NaInF6", "space_group": "Fm-3m", "property": "band gap", "method": {"name": "HSE06, without phonons or spin–orbit coupling, but for the values that name the coupling", "program": "dft"}, "values": {"band_gap_eV": 7.78, "gap_type": "indirect, but nearly direct", "valence_top_at": "L", "conduction_bottom_at": "Γ", "least_direct_gap_eV": 7.8, "least_direct_gap_at": "Γ", "band_gap_with_spin_orbit_eV": 7.77}, "structure": {"cell": {"a": 8.658}, "sites": [["Rb", "8c", 0.25, 0.25, 0.25], ["Na", "4a", 0, 0, 0], ["In", "4b", 0.5, 0.5, 0.5], ["F", "24e", 0.2602, 0, 0]], "relaxed_in": "r²SCAN", "starting_structure": "a calculated one from the Materials Project"}, "ground_state": {"method": "r²SCAN", "program": "dft", "energy_above_hull_meV_per_atom": 0, "band_gap_eV": 6.46, "magnetic_order": "none"}, "notes_on_the_results": {"notes": ["The gap with spin–orbit coupling is HSE06's, less the 0.01 eV that the coupling takes from the gap in r²SCAN on this structure."], "on_the_method": {"known_error": "In our tests on 19 halides to which it gave over 6 eV, HSE06 was 2 eV narrower than the measured gap on average."}}, "run_times": {"this_property": ["HSE06 single point with band energies (10 atoms, 3×3×3 k-mesh, bands at 3 k-points): 7 s on 16 vCPUs (AMD EPYC).", "r²SCAN+SOC single point with band energies (10 atoms, 4×4×4 k-mesh, with a search for the band edges over many further k-points): 6 s on 16 vCPUs (AMD EPYC).", "Together these used 3.5 vCPU-minutes.", "Of these, the runs added for a study of the band edges with spin–orbit coupling (methods run: r²SCAN+SOC) used 96 vCPU-seconds.", "A calculation may also rest on runs that weren't added for it."]}}